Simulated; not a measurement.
{"formula": "PdSn3", "space_group": "Cmce", "property": "core-level shift in X-ray photoemission", "of": {"line": "Pd 3d", "reference": "palladium, in space group 225"}, "method": {"name": "r²SCAN without spin–orbit coupling, with a core electron lifted to the Fermi level on one atom in a supercell of 64 atoms, and the valence electrons relaxed (ΔSCF). Our own script subtracts the reference crystal's result", "program": "VASP 6.6.1", "known_error": "In our tests on 43 lines of metals it missed the measured shifts by 0.3 eV on average, and Pd's and Pt's in intermetallics were about 0.6 too high."}, "notes": ["A positive shift is a higher binding energy than the reference's. The initial-state part is from the level's depth in the ground state, and the screening part is positive where the hole is screened less well than in the reference. Satellites, vibrations and surfaces are left out.", "The level's depth is from the crystal's own cell, and the screening part from two runs of the supercell with the same settings, with the hole and without. There the hole's atom is a species of its own, and the others may have softer PAW files.", "The reference was calculated at its measured structure.", "The remaining notes are on the crystal's structure and ground state.", "r²SCAN puts grey tin, the reference for Sn, about 0.1 eV per atom too far below white tin, the metal (against the real difference in Mehl et al., arXiv:2010.07168). So a metal's formation energy can be about 0.1 eV too high for each Sn atom, as our fit to measured intermetallics also finds, with a wide scatter. That changes its energy above the hull only where elemental Sn is a competing phase."], "values": {"binding_energy_from_the_fermi_level_eV": 336.89, "binding_energy_shift_eV": 1.81, "initial_state_part_eV": 1.17, "screening_part_eV": 0.65, "counted_from": "the Fermi level", "reference_counted_from": "the Fermi level"}, "structure": {"cell": {"a": 17.359, "b": 6.486, "c": 6.527}, "sites": [["Pd", "8d", 0.0853, 0, 0], ["Sn", "8f", 0, 0.1609, 0.3385], ["Sn", "16g", 0.1681, 0.1694, 0.6719]], "relaxed_in": "r²SCAN", "starting_structure": "a measured one from the Crystallography Open Database"}, "ground_state": {"method": "r²SCAN", "program": "our DFT code", "energy_above_hull_meV_per_atom": 50, "magnetic_order": "none"}, "run_times": {"this_property": ["VASP, r²SCAN ground state with its core levels, 2 runs: 15 s (1 atom, 24×24×24 k-mesh) and 16 min (16 atoms, 270 k-points) on 16 vCPUs (AMD EPYC).", "VASP, r²SCAN ΔSCF core-level binding energy from a ground state and a core-hole run, 2 runs: 4.9 min (27 atoms, 4×4×4 k-mesh) and 15 min (64 atoms, 16 k-points) on 16 vCPUs (AMD EPYC).", "Together these used 9.7 vCPU-hours.", "Its runs, timed or not, include those on its reference."]}}